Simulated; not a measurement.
{"formula": "Y2Fe5Ni3B2", "space_group": "P6mm", "property": "magnetic ground state among collinear orders", "method": {"name": "r²SCAN", "program": "dft", "known_error": "On metals of V to Ni other than oxides and halides in our tests, it told rightly whether a magnet has a net moment or is an antiferromagnet in 82 of 96, made strong magnets' net moments 14% too large on average, and gave moments to 13 of 22 that have no magnetic order. Its competing phases and elements may have used any of our builds. Put on one zero, their energies agreed within 0.13 meV per atom in nine of ten, but about one magnetic run in fifty ended in another state."}, "notes": ["The moments are spins alone, and a site's is that within a sphere whose radius is about 0.4 of its atom's shortest bond.", "A label such as Y1 counts that element's sites, in the structure's order.", "r²SCAN puts the magnetic metals Cr, Fe and Co too low in energy beside many of their compounds, so one that has been made can seem unstable, most of all where that element is among its competing phases.", "Plain r²SCAN's moments in the antiferromagnetic metals that we tested were about right where the measured ones are large, but 1 to 2 μB too high where those are about 2 μB or less. Plain r²SCAN also gives moments, small or large, to many metals that have no magnetic order."], "caution": "Some of these results are doubtful; see the notes after them.", "structure": {"cell": {"a": 5.084, "c": 6.912}, "sites": [["Y", "1a", 0, 0, 0], ["Y", "1a", 0, 0, 0.4998], ["Fe", "2b", "1/3", "2/3", 0.0183], ["Fe", "3c", 0.5, 0, 0.7275], ["Ni", "3c", 0.5, 0, 0.3056], ["B", "2b", "1/3", "2/3", 0.5125]], "relaxed_in": "r²SCAN", "starting_structure": "a calculated one, made by putting other elements into a structure from the Materials Project or the Crystallography Open Database and relaxing it with the learned potential PET-OMat"}, "values": {"magnetic_order": "antiferromagnetic", "kind_of_order_is_decided_in_this_method": true, "net_moment_μB_per_formula_unit": 0.0, "site_moments_μB": {"Y1": [0.25, -0.25], "Y2": [0.08, -0.08], "Fe1": [2.93, -2.93], "Fe2": [2.32, -2.32], "Ni": [0.51, -0.51], "B": [0.11, -0.11]}, "list_of_orders": [{"order": "the ground state's order (spins opposed in none of the Fe1–Fe2 pairs at 2.48 Å and all at 5.13 Å)", "energy_meV_per_magnetic_atom": -11.9}, {"order": "parallel spins", "energy_meV_per_magnetic_atom": 0}, {"order": "spins opposed in 1/3 of the Fe1–Fe2 pairs at 2.48 Å and 1/3 at 5.13 Å", "energy_meV_per_magnetic_atom": 109}, {"order": "spins opposed in half of the Fe1–Fe2 pairs at 2.48 Å and half at 5.13 Å", "energy_meV_per_magnetic_atom": 126}, {"order": "spins opposed in all of the Fe1–Fe2 pairs at 2.48 Å and all at 5.13 Å", "energy_meV_per_magnetic_atom": 172}]}, "ground_state": {"method": "r²SCAN", "program": "dft", "energy_above_hull_meV_per_atom": 21}, "notes_on_the_results": {"notes": ["By their coarse meshes of k-points, the list's energies can be several meV off.", "Spins are parallel out to 2.54 Å, and opposed in all of the Fe2–Ni pairs at 2.92 Å and in none of the Fe1–Fe1 pairs at 2.94 Å. The spins form (001) layers 2.0 to 2.9 Å apart, three up and three down.", "This is the lowest state found from 16 collinear starts. The list's distances and energies, per Fe or Ni atom, are from rougher runs with fewer k-points, on the structure relaxed from parallel spins. With the full k-points, and relaxed only where that promised a gain, this state lies 11.9 meV per Fe or Ni atom below parallel spins. The list leaves out further states, from +171 up."]}}